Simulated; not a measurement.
{"property": "capture of carriers at a defect's level", "host": "α-Al₂O₃", "formula": "Al2O3", "space_group": "R-3c", "defect": "C on a site of Al next to Ga on a site of Al", "symbol": "C_Al–Ga_Al", "level": "(+2/+1)", "series": ["Capture at the levels of C_Al–Ga_Al in α-Al₂O₃", "Capture at the (+2/+1) level of C_Al in α-Al₂O₃, alone and with a neighbouring defect", "Capture at the (+2/+1) level of Ga_Al in α-Al₂O₃, alone and with a neighbouring defect"], "method": "Every value is calculated by DFT, and not measured, in our plane-wave PAW DFT code. Each is under its method's name: the screened hybrid HSE06; DD-r²SCAN, which is r²SCAN with a share of 1/ε∞ = 0.322 of unscreened exact exchange; the middle-range hybrid HISS; or plain r²SCAN, whose gap is too narrow. The cell has 190 sites, on r²SCAN's lattice, with one mean-value k-point and smooth cutoffs centred on 510 eV (HSE06 and HISS) and 540 eV (DD-r²SCAN and r²SCAN). Each charge's start came from a search of many sites, shapes and spins in r²SCAN and HSE06, on an earlier build. HSE06 relaxed those starts. To find two states that a downhill path joins, one charge's structure is then given the other charge and relaxed. Each method relaxed both states at those spins, and followed each along the line through the minima, with closed shells kept unpolarised. Lower electronic states were searched for at both minima's structures, and not at the other points. The points take a looser SCF tolerance than the default, which moved a test's energy by under 0.2 meV. Where the carrier leaves its orbital on the defect, the difference of the two curves is extended as a straight line. Levels have Kumagai and Oba's correction (Phys. Rev. B 89, 195205), and count from that method's own band edges. The ions beyond the cell are added, as a second vibration that a point charge displaces, to the relaxation energies, Huang–Rhys factors, light, barriers and cross-sections. Cross-sections follow Alkauskas, Yan and Van de Walle (Phys. Rev. B 90, 075202), on each method's anharmonic curves. All take HSE06's electron–phonon coupling with the bands within 26 meV of the edge, uncorrected for the cell's charge, and a point charge's Sommerfeld factor at HSE06's harmonic mean mass. That analysis is by our own code. There is no spin–orbit coupling, dispersion term, vibrational entropy or narrowing of the gap by vibrations.", "lab_check": {"result": "This kind missed most of the marks that were set before it was compared with measurements. Only its levels passed. The figures are HSE06's, mostly for Si, Ge and GaN, and no gate oxide or silicon nitride was checked.", "levels": "Passed in HSE06 and DD-r²SCAN, and missed in the other two. 55 of 57 were found, and missed by 0.13 eV on average (10% of the gap), and by up to 0.67. DD-r²SCAN's missed by 0.13, HISS's by 0.18 and r²SCAN's by 0.28. Differences within a host missed by 0.14 eV, which is 90% of their mean size, though those over 0.2 eV had the right sign in 93% of pairs. The only three in oxides (Ga₂O₃ and ZnO) were all about 0.4 eV too shallow (34 to 71% of their depth). HSE06's gaps of GaN and AlN are 8% too narrow, and the other hybrids' 5 to 16% too wide. Oxides' gaps may be further off.", "relaxation_energies": "Missed. 20 were too large by 0.17 eV on average (53% of the measured mean), as an offset and not a factor, and the other hybrids' were larger still. In GaN about 0.07 eV of that comes from how the measured ones are defined. Changes within a host were good to 28%, and those over 0.1 eV had the right sign in 96% of pairs. Ten phonon energies were 37% too low, largely as they leave out the ions beyond the cell.", "light": "Missed. All 16 energies were too low, by 0.45 eV on average (17%; DD-r²SCAN's missed by 12% and HISS's by 11%) and by up to 1.3 in ZnO, though changes over 0.2 eV within a host all had the right sign. Ten widths in GaN were within 11% on average, but their order was unreliable.", "cross_sections": "Missed badly. 30 of 44 got a value. The 16 that release under three times their relaxation energy were off by a median factor of 10, and by up to 10⁵. The other 14 were off by a median factor of about 6,000, and by up to 10¹⁰ or more, nearly all too low, as were all 7 at attractive centres.", "barriers": "Missed. The cross-sections' own had a value for only 11, which missed by 0.02 eV on average, or as much as their size. Of the 16 classical barriers on the curves, 8 were under 0.1 eV, and the rest were 0.12 to 2.3 eV. So a high barrier or a small cross-section here doesn't show that the real capture is slow."}, "known_error": "A random sample, of 69 levels of 25 defects, was repeated in HSE06 in a cell about twice as large, at one k-point. In gaps over 2 eV the levels moved by 0.3% of the gap on average, the relaxation energies by 1.5% of their mean and the barriers by 5% of theirs. In narrower gaps those were 1.3%, 7% and 27%, the last mostly in a few cases. Cross-sections typically moved under twofold, but at worst by over 10⁵ (in Ge). By the later, fuller set of those repeats, about one in nine distances between the minima, and one in seven Huang–Rhys factors, moved by 10% or more. Searching 26 crossings in all coordinates changed their barriers by about 20% of their mean, and lowered 5 by over 0.1 eV. In a small cell, VASP's HSE06 repeated 172 sums of the two relaxation energies to 0.3% of their mean in the wider gaps, and to 0.5% in the narrower. In one more it ended in another electronic state, and was 55% higher. A barrier that rests on an extended curve is rough. Searching 61 defects again, with three times the random moves, found a lower state at 7 of their 183 stable charges (4%).", "definitions": "Q is the mass-weighted distance along the straight line from the higher charge's minimum (x = 0) to the lower's (x = 1). A charge's relaxation energy is its energy at the other's structure above its own minimum. Its phonon energy is from the cell's curvature along Q about that minimum, and its Huang–Rhys factor counts the phonons in its relaxation. A barrier on the curves is the least classical energy at which the two states meet, with the carrier at its band's edge. Tunnelling or a crossing off the line can make a real activation energy far lower, and a repulsive centre's field adds to it. Marcus's is (released − λ)²/4λ, for the mean relaxation energy λ, where the two are within twofold. A capture is inverted if it releases more than the final charge's relaxation energy. Light's energies are vertical ones, between the level and that band's edge. They're given where they lie in the gap and both charges keep the carrier on the defect, and don't show that it glows. A width is at half height, for a Gaussian. It takes one vibration along the line for all those in the cell, and so is narrower than they would give wherever soft and stiff ones both take part. A cross-section is for direct capture by many phonons alone, into one final structure, and is the coefficient over √(3kT/m), with the density-of-states mass. It leaves out capture through excited or hydrogen-like states, other vibrations, Auger capture and light, so a real one can be far larger. The carrier is taken to be in its band, though many oxides trap holes by themselves. A host's atom between the sites, with an empty site beside it, has sometimes just swung aside by about 1 Å, with its bonds whole. A small v is a vacancy.", "notes_with_values_in_HSE06_unless_they_name_another_method": ["Some of these results are doubtful; see the notes after them."], "band_gap_eV": {"HSE06": 8.11, "DD-r²SCAN": 10.15, "HISS": 9.45, "r²SCAN": 7.15}, "level_above_valence_band_eV": {"HSE06": 0.67, "DD-r²SCAN": 1.73, "HISS": 1.18, "r²SCAN": 0.05}, "distance_between_the_minima_u½Å": {"HSE06": 1.6, "DD-r²SCAN": 1.68, "HISS": 1.67, "r²SCAN": 1.33}, "longest_move_of_an_atom_Å": {"HSE06": 0.15, "DD-r²SCAN": 0.18, "HISS": 0.18, "r²SCAN": 0.11}, "part_of_each_relaxation_energy_from_ions_beyond_the_cell_eV": 0.39, "states": [{"charge": 2, "net_spin_μB": 1, "structure_in_HSE06": "One C lies 0.86 Å from a 6-fold site of Al, with 3 O at 1.28 to 1.29 Å. One Ga lies on a 6-fold site of Al, with 6 O at 1.81 to 2.35 Å. Those two atoms are 3.10 Å apart.", "relaxation_is_a_rough_one_from_an_extended_curve_in": "HISS and r²SCAN", "relaxation_energy_eV": {"HSE06": 1.14, "DD-r²SCAN": 1.56, "HISS": 1.58, "r²SCAN": 0.83}, "phonon_energy_meV": {"HSE06": 56, "DD-r²SCAN": 60, "HISS": 60, "r²SCAN": 46}, "Huang_Rhys_factor": {"HSE06": 17.0, "DD-r²SCAN": 23.0, "HISS": 23.0, "r²SCAN": 13.0}}, {"charge": 1, "net_spin_μB": 0, "structure_in_HSE06": "One C lies 0.89 Å from a 6-fold site of Al, with 3 O at 1.28 to 1.29 Å. One Ga lies on a 6-fold site of Al, with 5 O at 1.80 to 2.10 Å. Those two atoms are 3.13 Å apart.", "relaxation_energy_eV": {"HSE06": 1.53, "DD-r²SCAN": 1.69, "HISS": 1.7, "r²SCAN": 1.17}, "phonon_energy_meV": {"HSE06": 62, "DD-r²SCAN": 64, "HISS": 65, "r²SCAN": 61}, "Huang_Rhys_factor": {"HSE06": 22.0, "DD-r²SCAN": 24.0, "HISS": 24.0, "r²SCAN": 16.0}}], "electron_capture": {"reaction": "C_Al–Ga_Al(+2) + e⁻ → C_Al–Ga_Al(+1)", "centre": "attractive", "energy_released_eV": {"HSE06": 7.44, "DD-r²SCAN": 8.42, "HISS": 8.27, "r²SCAN": 7.1}, "barrier_on_the_curves_eV": {"HSE06": "over 2.5", "DD-r²SCAN": "over 2.5", "HISS": "over 2.5", "r²SCAN": "over 2.5"}, "Marcus's_barrier_eV": {"HSE06": "over 2.5", "DD-r²SCAN": "over 2.5", "HISS": "over 2.5", "r²SCAN": "over 2.5"}, "emitted_light_eV": {"HSE06": 5.92, "DD-r²SCAN": 6.72, "HISS": 6.57, "r²SCAN": 5.93}, "its_width_at_0_K_eV": {"HSE06": 0.8, "DD-r²SCAN": 0.82, "HISS": 0.82, "r²SCAN": 0.76}, "absorbed_light_that_frees_the_carrier_eV": {"DD-r²SCAN": 9.98}, "doubts_on_the_cross_section": "In HSE06 the capture releases over three times its relaxation energy, where one vibration gives far too little, and other routes usually take over. An attractive centre often captures much faster through its hydrogen-like states.", "direct_multiphonon_cross_section_at_300_K_cm²": {"HSE06": "under 1e-24", "DD-r²SCAN": "under 1e-24", "HISS": "under 1e-24", "r²SCAN": "under 1e-24"}, "in_HSE06": {"coupling_eV_per_u½Å": 0.0067, "coupling_taken_at": "C_Al–Ga_Al(+2)", "Sommerfeld_factor_at_300_K": 20.0}}, "hole_capture": {"reaction": "C_Al–Ga_Al(+1) + h⁺ → C_Al–Ga_Al(+2)", "centre": "repulsive", "energy_released_eV": {"HSE06": 0.67, "DD-r²SCAN": 1.73, "HISS": 1.18, "r²SCAN": 0.05}, "barrier_rests_on_an_extended_curve_in": "HSE06, DD-r²SCAN, HISS and r²SCAN", "barrier_on_the_curves_eV": {"HSE06": 0.08, "DD-r²SCAN": 0.01, "HISS": 0.03}, "Marcus's_barrier_eV": {"HSE06": 0.08, "DD-r²SCAN": 0.0, "HISS": 0.03, "r²SCAN": 0.23}, "emitted_light_eV": {"DD-r²SCAN": 0.17}, "absorbed_light_that_frees_the_carrier_eV": {"HSE06": 2.2, "DD-r²SCAN": 3.43, "HISS": 2.87, "r²SCAN": 1.22}, "direct_multiphonon_cross_section_at_300_K_cm²": {"HSE06": 2.5e-19, "DD-r²SCAN": 2e-18, "HISS": 9.3e-19, "r²SCAN": 2.2e-21}, "its_range_among_the_hybrids_in_decades": 0.9, "in_HSE06": {"coupling_eV_per_u½Å": 0.016, "coupling_taken_at": "C_Al–Ga_Al(+2)", "Sommerfeld_factor_at_300_K": 0.0013, "coefficient_at_300_K_cm³_per_s": 2e-12, "cross_section_cm²": {"150 K": 2.9e-20, "450 K": 7.6e-19}, "its_activation_energy_near_300_K_eV": 0.07}}, "agreement_between_methods": {"the_level_lies": {"in the gap's lower half": "HSE06, DD-r²SCAN, HISS and r²SCAN"}, "the_lower_barrier_on_the_curves_is": {"the hole's": "HSE06, DD-r²SCAN, HISS and r²SCAN"}, "the_electron's_capture_is": {"inverted": "HSE06, DD-r²SCAN, HISS and r²SCAN"}, "the_hole's_capture_is": {"not inverted": "HSE06, HISS and r²SCAN", "inverted": "DD-r²SCAN"}, "range_of_λ_among_the_hybrids_as_percent_of_its_mean": 20}, "atoms_in_HSE06": {"orbital_that_takes_the_carrier": "By Löwdin's projections at x = 0.5 and one k-point, which can make like atoms differ, it has 63% on O10 (mostly p) and 16% on O13 (mostly p), and 20% on the half of the atoms that is furthest from the defect.", "bonds_and_near_distances_that_change_most_Å_from_+2_to_+1": ["O10–O13 2.43 → 2.64", "O10–Al2 2.015 → 1.869", "Al1–O10 1.877 → 1.756", "Al1–O12 1.905 → 2.024", "O11–Al2 1.865 → 1.962", "O13–Al4 2.041 → 1.948", "Al3–O14 1.867 → 1.958"], "columns": "atom | place at x = 0, in Å from the defect's middle | move to x = 1, in Å | moments at x = 0 and 1, in μB | Bader charges likewise", "nearest_atoms": ["C1 | 0.03 -1.36 0.75 | 0.01 0.00 0.03 | 0.00 0.00 | 2.39 2.40", "Ga1 | -0.03 1.36 -0.75 | 0.00 0.02 0.00 | 0.00 0.00 | 2.04 2.03", "O1 | 0.67 -0.25 0.81 | 0.01 0.01 0.01 | 0.00 0.00 | -1.39 -1.39", "O2 | 0.67 -2.48 0.73 | 0.03 0.01 0.06 | 0.01 0.00 | -1.41 -1.42", "O3 | -1.27 -1.36 0.75 | 0.02 0.01 0.04 | 0.01 0.00 | -1.41 -1.41", "O4 | -0.74 -0.10 -1.57 | -0.01 0.04 0.01 | 0.01 0.00 | -1.55 -1.55", "O5 | -0.93 2.84 -1.45 | 0.00 0.01 0.00 | 0.00 0.00 | -1.61 -1.61", "O6 | 1.74 1.47 -1.41 | 0.00 0.01 0.00 | 0.00 0.00 | -1.60 -1.60", "O7 | -1.41 1.41 0.77 | 0.00 0.01 0.01 | 0.00 0.00 | -1.65 -1.65", "O8 | 0.78 2.58 0.78 | 0.00 0.00 0.00 | 0.00 0.00 | -1.65 -1.65", "O9 | 1.56 -1.38 -1.57 | 0.03 0.02 0.03 | 0.02 0.00 | -1.69 -1.70", "O10 | -0.82 -2.74 -1.63 | 0.07 0.05 0.08 | 0.70 0.00 | -1.08 -1.70", "Al1 | -2.40 -2.79 -0.61 | 0.12 0.01 -0.09 | 0.01 0.00 | 2.59 2.59", "Al2 | 0.08 -1.30 -2.71 | -0.04 -0.06 0.11 | 0.01 0.00 | 2.59 2.60", "O11 | 0.99 0.05 -3.63 | -0.01 -0.01 0.02 | 0.00 0.00 | -1.72 -1.72", "O12 | -3.71 -2.67 0.76 | 0.02 -0.01 -0.02 | 0.00 0.00 | -1.72 -1.72", "Al3 | 0.10 -4.19 -2.34 | -0.07 0.09 0.03 | 0.01 0.00 | 2.59 2.59", "O13 | -1.43 -4.08 -3.56 | 0.00 -0.06 -0.09 | 0.16 0.00 | -1.60 -1.72", "O14 | 0.79 -5.37 -3.60 | -0.02 0.00 0.01 | 0.00 0.00 | -1.73 -1.73", "Al4 | 0.07 -4.07 -4.95 | -0.03 -0.02 0.03 | 0.00 0.00 | 2.59 2.59"]}, "curves_in_HSE06": {"columns": "x | Q in u½Å | the cell's energy in eV above its own minimum, of C_Al–Ga_Al(+2) | of C_Al–Ga_Al(+1). Brackets mark a point that the curve leaves out, as one charge's electrons are changing their state there or before it, and a dash one that wasn't obtained.", "points": ["-1.60 | -2.57 | 2.606 | 7.409", "-1.18 | -1.90 | 1.404 | 5.245", "-0.78 | -1.25 | 0.605 | 3.515", "-0.39 | -0.62 | 0.147 | 2.154", "0.00 | 0.00 | 0.000 | 1.131", "0.25 | 0.40 | 0.059 | 0.641", "0.50 | 0.80 | 0.228 | 0.288", "0.75 | 1.20 | 0.482 | 0.073", "1.00 | 1.60 | (0.741) | 0.000", "1.35 | 2.16 | (1.019) | 0.144", "1.71 | 2.73 | – | 0.606", "2.07 | 3.31 | – | 1.408", "2.44 | 3.91 | – | 2.610"]}, "host_crystal": {"primitive_cell_Å": ["-4.7596 0.0000 0.0000", "2.3798 -4.1219 0.0000", "-2.3798 1.3740 4.3321"], "supercell_matrix": [[-2, -3, -1], [0, 2, -1], [3, 0, -1]], "nearest_image_Å": 12.7, "means_over_directions_in_r²SCAN": {"optical_permittivity": 3.1, "static_permittivity": 10.1, "mean_longitudinal_optical_phonon_meV": 108}, "masses_of_one_band_and_valley_in_HSE06": {"electron": {"density_of_states": 0.38, "harmonic_mean": 0.38}, "hole": {"density_of_states": 2.1, "harmonic_mean": 0.9}}}, "notes_on_the_results": {"notes_with_values_in_HSE06_unless_they_name_another_method": ["In HSE06 the carrier changes its orbital on the defect between the minima. The curves keep to one orbital, so barriers beyond that change are less sure."]}, "run_times": ["HSE06 relaxation and search for lower electronic states in our DFT code, 3 runs (190 atoms): 28 to 31 s each on one H100.", "HSE06 in our DFT code: both charges' relaxations, the points of both curves, and the searches for lower electronic states (190 atoms): 167 s on one H100.", "HSE06 relaxation of the perfect supercell, and band edges in the primitive cell, in our DFT code (190 atoms): 22 s on one H200.", "HSE06 electron–phonon couplings with the band edges in our DFT code (190 atoms): 104 s on one H100.", "DD-r²SCAN in our DFT code: both charges' relaxations, the points of both curves, and the searches for lower electronic states (190 atoms): 231 s on one H100.", "DD-r²SCAN relaxation of the perfect supercell, and band edges in the primitive cell, in our DFT code (190 atoms): 14 s on one H200.", "HISS in our DFT code: both charges' relaxations, the points of both curves, and the searches for lower electronic states (190 atoms): 211 s on one H100.", "HISS relaxation of the perfect supercell, and band edges in the primitive cell, in our DFT code (190 atoms): 28 s on one H200.", "r²SCAN in our DFT code: both charges' relaxations, the points of both curves, and the searches for lower electronic states (190 atoms): 673 s on 32 vCPUs (AMD EPYC 9755).", "r²SCAN relaxation of the perfect supercell, and band edges in the primitive cell, in our DFT code (190 atoms): 12 s on 32 vCPUs (AMD EPYC)."]}